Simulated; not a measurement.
{"formula": "La2MgPtO6", "space_group": "P2_1/c", "property": "shifts of the vibrations at Γ with pressure", "method": {"name": "harmonic modes at Γ, from force constants by perturbation theory in r²SCAN, in cells with 2% less and more volume, with the shape and atoms relaxed", "program": "The DFT code, with our own scripts for the modes and their slopes", "known_error": "In our tests on 14 insulators without moments, half of 62 measured slopes, all under 10 cm⁻¹ per GPa, were met within 0.4, and nine in ten within 1.1."}, "notes": ["A Grüneisen parameter is −d ln ν/d ln V, and a slope is that times the frequency over the bulk modulus, both at zero pressure and 0 K.", "In our tests, two codes' Grüneisen parameters differed by up to 0.15 for lines above 170 cm⁻¹, and mostly by up to 0.4 for those from 90 to 150, and none under 90 was compared. For a line near 90 cm⁻¹ that pressure softens fast, they were −5.9 and −4.4.", "Polar modes are taken at their transverse frequencies.", "The cell's angles change too, so the axes' changes needn't add up to the volume's.", "The values leave out spin–orbit coupling.", "The remaining notes are on the crystal's structure and ground state.", "In our tests on compounds of Rh, Ir, Pd, Pt or Au with oxygen or a halogen, the gap in r²SCAN was typically 30 to 50% narrower than HSE06's, which may itself be too wide."], "values": {"highest_mode_slope_cm-1_per_GPa": 7.2, "highest_mode_gruneisen_parameter": 1.68, "least_gruneisen_parameter_of_modes_from_50_cm-1": -1.37, "modes": [{"frequency_cm-1": 81, "symmetry": "Au", "allowed_in": "infrared", "gruneisen_parameter": 1.6, "slope_cm-1_per_GPa": 0.8, "kinetic_energy_and_motion": "La 84%"}, {"frequency_cm-1": 87, "symmetry": "Ag", "allowed_in": "Raman", "gruneisen_parameter": -0.3, "slope_cm-1_per_GPa": -0.2, "kinetic_energy_and_motion": "La 91%"}, {"frequency_cm-1": 97, "symmetry": "Bg", "allowed_in": "Raman", "gruneisen_parameter": 0.9, "slope_cm-1_per_GPa": 0.6, "kinetic_energy_and_motion": "La 97%"}, {"frequency_cm-1": 121, "symmetry": "Au", "allowed_in": "infrared", "gruneisen_parameter": 1.6, "slope_cm-1_per_GPa": 1.2, "kinetic_energy_and_motion": "La 67%, Pt 25%"}, {"frequency_cm-1": 123, "symmetry": "Bu", "allowed_in": "infrared", "gruneisen_parameter": 1.2, "slope_cm-1_per_GPa": 0.9, "kinetic_energy_and_motion": "Pt 46%, La 42%"}, {"frequency_cm-1": 132, "symmetry": "Ag", "allowed_in": "Raman", "gruneisen_parameter": 1.4, "slope_cm-1_per_GPa": 1.1, "kinetic_energy_and_motion": "La 73%, O 27%"}, {"frequency_cm-1": 134, "symmetry": "Ag", "allowed_in": "Raman", "gruneisen_parameter": 2.1, "slope_cm-1_per_GPa": 1.8, "kinetic_energy_and_motion": "La 94%"}, {"frequency_cm-1": 135, "symmetry": "Au", "allowed_in": "infrared", "gruneisen_parameter": 1.2, "slope_cm-1_per_GPa": 1.1, "kinetic_energy_and_motion": "Pt 56%, La 27%"}, {"frequency_cm-1": 135, "symmetry": "Bu", "allowed_in": "infrared", "gruneisen_parameter": 1.2, "slope_cm-1_per_GPa": 1.0, "kinetic_energy_and_motion": "La 45%, Pt 38%"}, {"frequency_cm-1": 138, "symmetry": "Bu", "allowed_in": "infrared", "gruneisen_parameter": 1.7, "slope_cm-1_per_GPa": 1.5, "kinetic_energy_and_motion": "La 46%, Pt 42%"}, {"frequency_cm-1": 147, "symmetry": "Bu", "allowed_in": "infrared", "gruneisen_parameter": 1.3, "slope_cm-1_per_GPa": 1.2, "kinetic_energy_and_motion": "La 61%, Pt 24%"}, {"frequency_cm-1": 148, "symmetry": "Bg", "allowed_in": "Raman", "gruneisen_parameter": 0.6, "slope_cm-1_per_GPa": 0.6, "kinetic_energy_and_motion": "La 98%"}, {"frequency_cm-1": 150, "symmetry": "Au", "allowed_in": "infrared", "gruneisen_parameter": 0.9, "slope_cm-1_per_GPa": 0.9, "kinetic_energy_and_motion": "La 56%, Pt 30%"}, {"frequency_cm-1": 159, "symmetry": "Bg", "allowed_in": "Raman", "gruneisen_parameter": 1.6, "slope_cm-1_per_GPa": 1.6, "kinetic_energy_and_motion": "La 77%, O 23%"}, {"frequency_cm-1": 163, "symmetry": "Bg", "allowed_in": "Raman", "gruneisen_parameter": -0.9, "slope_cm-1_per_GPa": -0.9, "kinetic_energy_and_motion": "O 92%"}, {"frequency_cm-1": 166, "symmetry": "Au", "allowed_in": "infrared", "gruneisen_parameter": 0.9, "slope_cm-1_per_GPa": 0.9, "kinetic_energy_and_motion": "Pt 82%"}, {"frequency_cm-1": 192, "symmetry": "Ag", "allowed_in": "Raman", "gruneisen_parameter": 0.34, "slope_cm-1_per_GPa": 0.4, "kinetic_energy_and_motion": "O 65%, La 35%"}, {"frequency_cm-1": 196, "symmetry": "Bg", "allowed_in": "Raman", "gruneisen_parameter": -1.37, "slope_cm-1_per_GPa": -1.7, "kinetic_energy_and_motion": "O 100%"}, {"frequency_cm-1": 238, "symmetry": "Ag", "allowed_in": "Raman", "gruneisen_parameter": -0.5, "slope_cm-1_per_GPa": -0.8, "kinetic_energy_and_motion": "O 98%"}, {"frequency_cm-1": 266, "symmetry": "Ag", "allowed_in": "Raman", "gruneisen_parameter": 0.54, "slope_cm-1_per_GPa": 0.9, "kinetic_energy_and_motion": "O 97%"}, {"frequency_cm-1": 279, "symmetry": "Au", "allowed_in": "infrared", "gruneisen_parameter": 0.65, "slope_cm-1_per_GPa": 1.1, "kinetic_energy_and_motion": "O 92%"}, {"frequency_cm-1": 281, "symmetry": "Au", "allowed_in": "infrared", "gruneisen_parameter": 0.88, "slope_cm-1_per_GPa": 1.6, "kinetic_energy_and_motion": "O 93%"}, {"frequency_cm-1": 289, "symmetry": "Bu", "allowed_in": "infrared", "gruneisen_parameter": 0.7, "slope_cm-1_per_GPa": 1.3, "kinetic_energy_and_motion": "O 78%"}, {"frequency_cm-1": 296, "symmetry": "Bu", "allowed_in": "infrared", "gruneisen_parameter": 0.89, "slope_cm-1_per_GPa": 1.7, "kinetic_energy_and_motion": "O 91%"}, {"frequency_cm-1": 307, "symmetry": "Ag", "allowed_in": "Raman", "gruneisen_parameter": 0.82, "slope_cm-1_per_GPa": 1.6, "kinetic_energy_and_motion": "O 98%"}, {"frequency_cm-1": 307, "symmetry": "Bg", "allowed_in": "Raman", "gruneisen_parameter": 1.4, "slope_cm-1_per_GPa": 2.8, "kinetic_energy_and_motion": "O 95%"}, {"frequency_cm-1": 307, "symmetry": "Au", "allowed_in": "infrared", "gruneisen_parameter": 1.58, "slope_cm-1_per_GPa": 3.1, "kinetic_energy_and_motion": "Mg 65%, O 33%"}, {"frequency_cm-1": 309, "symmetry": "Bu", "allowed_in": "infrared", "gruneisen_parameter": 0.8, "slope_cm-1_per_GPa": 1.6, "kinetic_energy_and_motion": "O 65%, Mg 21%"}, {"frequency_cm-1": 325, "symmetry": "Au", "allowed_in": "infrared", "gruneisen_parameter": 0.85, "slope_cm-1_per_GPa": 1.8, "kinetic_energy_and_motion": "O 59%, Mg 21%, Pt 18%"}, {"frequency_cm-1": 333, "symmetry": "Au", "allowed_in": "infrared", "gruneisen_parameter": 1.65, "slope_cm-1_per_GPa": 3.5, "kinetic_energy_and_motion": "Mg 51%, O 36%"}, {"frequency_cm-1": 335, "symmetry": "Bu", "allowed_in": "infrared", "gruneisen_parameter": 1.84, "slope_cm-1_per_GPa": 3.9, "kinetic_energy_and_motion": "Mg 72%, O 20%"}, {"frequency_cm-1": 342, "symmetry": "Bu", "allowed_in": "infrared", "gruneisen_parameter": 1.64, "slope_cm-1_per_GPa": 3.6, "kinetic_energy_and_motion": "Mg 69%, O 22%"}, {"frequency_cm-1": 356, "symmetry": "Bg", "allowed_in": "Raman", "gruneisen_parameter": 0.55, "slope_cm-1_per_GPa": 1.3, "kinetic_energy_and_motion": "O 91%"}, {"frequency_cm-1": 357, "symmetry": "Au", "allowed_in": "infrared", "gruneisen_parameter": 1.34, "slope_cm-1_per_GPa": 3.1, "kinetic_energy_and_motion": "Mg 70%, O 29%"}, {"frequency_cm-1": 369, "symmetry": "Bg", "allowed_in": "Raman", "gruneisen_parameter": 0.72, "slope_cm-1_per_GPa": 1.7, "kinetic_energy_and_motion": "O 95%"}, {"frequency_cm-1": 375, "symmetry": "Ag", "allowed_in": "Raman", "gruneisen_parameter": 1.0, "slope_cm-1_per_GPa": 2.4, "kinetic_energy_and_motion": "O 100%"}, {"frequency_cm-1": 377, "symmetry": "Bu", "allowed_in": "infrared", "gruneisen_parameter": 1.67, "slope_cm-1_per_GPa": 4.0, "kinetic_energy_and_motion": "Mg 79%; stretches Mg–O"}, {"frequency_cm-1": 382, "symmetry": "Ag", "allowed_in": "Raman", "gruneisen_parameter": 1.03, "slope_cm-1_per_GPa": 2.5, "kinetic_energy_and_motion": "O 100%"}, {"frequency_cm-1": 383, "symmetry": "Au", "allowed_in": "infrared", "gruneisen_parameter": 1.46, "slope_cm-1_per_GPa": 3.6, "kinetic_energy_and_motion": "O 76%, Mg 20%"}, {"frequency_cm-1": 393, "symmetry": "Bu", "allowed_in": "infrared", "gruneisen_parameter": 1.04, "slope_cm-1_per_GPa": 2.6, "kinetic_energy_and_motion": "O 80%"}, {"frequency_cm-1": 398, "symmetry": "Au", "allowed_in": "infrared", "gruneisen_parameter": 1.44, "slope_cm-1_per_GPa": 3.7, "kinetic_energy_and_motion": "O 74%, Mg 21%"}, {"frequency_cm-1": 402, "symmetry": "Bu", "allowed_in": "infrared", "gruneisen_parameter": 1.08, "slope_cm-1_per_GPa": 2.8, "kinetic_energy_and_motion": "O 83%"}, {"frequency_cm-1": 434, "symmetry": "Bu", "allowed_in": "infrared", "gruneisen_parameter": 0.7, "slope_cm-1_per_GPa": 1.9, "kinetic_energy_and_motion": "O 98%"}, {"frequency_cm-1": 452, "symmetry": "Bg", "allowed_in": "Raman", "gruneisen_parameter": 0.8, "slope_cm-1_per_GPa": 2.3, "kinetic_energy_and_motion": "O 100%"}, {"frequency_cm-1": 460, "symmetry": "Au", "allowed_in": "infrared", "gruneisen_parameter": 1.55, "slope_cm-1_per_GPa": 4.6, "kinetic_energy_and_motion": "O 74%, Mg 25%; stretches Mg–O"}, {"frequency_cm-1": 577, "symmetry": "Bu", "allowed_in": "infrared", "gruneisen_parameter": 2.21, "slope_cm-1_per_GPa": 8.2, "kinetic_energy_and_motion": "O 90%; stretches Pt–O and Mg–O"}, {"frequency_cm-1": 577, "symmetry": "Au", "allowed_in": "infrared", "gruneisen_parameter": 2.23, "slope_cm-1_per_GPa": 8.2, "kinetic_energy_and_motion": "O 90%; stretches Pt–O and Mg–O"}, {"frequency_cm-1": 587, "symmetry": "Bu", "allowed_in": "infrared", "gruneisen_parameter": 2.1, "slope_cm-1_per_GPa": 7.8, "kinetic_energy_and_motion": "O 90%; stretches Pt–O and Mg–O"}, {"frequency_cm-1": 592, "symmetry": "Bu", "allowed_in": "infrared", "gruneisen_parameter": 2.12, "slope_cm-1_per_GPa": 8.0, "kinetic_energy_and_motion": "O 92%; stretches Pt–O and Mg–O"}, {"frequency_cm-1": 593, "symmetry": "Au", "allowed_in": "infrared", "gruneisen_parameter": 2.06, "slope_cm-1_per_GPa": 7.8, "kinetic_energy_and_motion": "O 91%; stretches Pt–O"}, {"frequency_cm-1": 607, "symmetry": "Au", "allowed_in": "infrared", "gruneisen_parameter": 1.72, "slope_cm-1_per_GPa": 6.7, "kinetic_energy_and_motion": "O 91%; stretches Pt–O"}, {"frequency_cm-1": 613, "symmetry": "Bg", "allowed_in": "Raman", "gruneisen_parameter": 1.85, "slope_cm-1_per_GPa": 7.2, "kinetic_energy_and_motion": "O 100%; stretches Pt–O"}, {"frequency_cm-1": 613, "symmetry": "Ag", "allowed_in": "Raman", "gruneisen_parameter": 1.83, "slope_cm-1_per_GPa": 7.2, "kinetic_energy_and_motion": "O 100%; stretches Pt–O"}, {"frequency_cm-1": 616, "symmetry": "Ag", "allowed_in": "Raman", "gruneisen_parameter": 1.86, "slope_cm-1_per_GPa": 7.3, "kinetic_energy_and_motion": "O 100%; stretches Pt–O"}, {"frequency_cm-1": 646, "symmetry": "Bg", "allowed_in": "Raman", "gruneisen_parameter": 1.62, "slope_cm-1_per_GPa": 6.7, "kinetic_energy_and_motion": "O 100%; stretches Pt–O"}, {"frequency_cm-1": 671, "symmetry": "Bg", "allowed_in": "Raman", "gruneisen_parameter": 1.73, "slope_cm-1_per_GPa": 7.4, "kinetic_energy_and_motion": "O 100%; stretches Pt–O and Mg–O"}, {"frequency_cm-1": 675, "symmetry": "Ag", "allowed_in": "Raman", "gruneisen_parameter": 1.68, "slope_cm-1_per_GPa": 7.2, "kinetic_energy_and_motion": "O 100%; stretches Pt–O"}], "bulk_modulus_GPa": 156, "percent_change_of_axes_for_1_percent_of_volume": {"a": 0.21, "b": 0.48, "c": 0.26}}, "structure": {"cell": {"a": 5.589, "b": 5.642, "c": 9.692, "beta": 125.23}, "sites": [["La", "4e", 0.2589, 0.0414, 0.7498], ["Mg", "2a", 0, 0, 0], ["Pt", "2d", 0.5, 0, 0.5], ["O", "4e", 0.1695, 0.0187, 0.2519], ["O", "4e", 0.2567, 0.7087, 0.0443], ["O", "4e", 0.3372, 0.2129, 0.0446]], "relaxed_in": "r²SCAN", "starting_structure": "a calculated one from the Open Quantum Materials Database"}, "ground_state": {"method": "r²SCAN", "program": "dft", "energy_above_hull_meV_per_atom": 0, "magnetic_order": "none"}, "notes_on_the_results": {"notes": ["A separate calculation of its harmonic spectrum, by frozen waves, found no imaginary mode at its own wavevectors."]}, "run_times": {"this_property": ["r²SCAN relaxation in a fixed cell, 7 runs (20 atoms, 150 k-points): from 13 s (2 steps) to 28 s (4 steps) on 16 vCPUs (AMD EPYC), summing to 2.4 min.", "r²SCAN DFPT Γ-point phonons with their ground state, 3 runs (20 atoms, 75 k-points): 71 s to 2.5 min each on 16 vCPUs (Intel Xeon), summing to 5.3 min.", "Together these used 2.1 vCPU-hours."]}}